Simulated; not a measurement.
{"formula": "C9H14CuF3O3S", "space_group": "P-1", "property": "refractive index and optical absorption", "method": {"name": "r²SCAN+rVV10 by independent particles, moved to HSE06's gap, without excitons, local fields, phonons or spin–orbit coupling", "program": "dft", "known_error": "In our tests on 54 crystals with direct gaps over 1.2 eV, it missed the refractive index measured below the gap by 3% on average, while Abbe numbers were about a quarter too high, and absorption near the edge was often only half the measured."}, "notes": ["Local fields would lower the index and the absorption most for light polarised perpendicular to its chains.", "Coordinates of k are in the reciprocal axes of the conventional cell.", "The remaining notes are on the crystal's structure and ground state.", "r²SCAN binds monovalent Cu in oxides too weakly against divalent Cu and the metal, by about 0.1 eV for each Cu atom in our test against measurement. So it makes Cu₂O unstable against CuO and Cu, though the real one is stable.", "r²SCAN+rVV10 puts Cu's and Ag's filled d levels too high, so such a compound's gap is typically 0.6 to 1.1 eV too narrow, and can close."], "values": {"refractive_index_at_long_wavelengths": 1.59, "electronic_permittivity": 2.54, "refractive_index_at_589_nm": 1.61, "refractive_index_at_589_nm_by_polarisation": {"at 27° from a": 1.58, "at 30° from b": 1.61, "at 33° from c": 1.64}, "birefringence_at_long_wavelengths": 0.054, "birefringence_at_589_nm": 0.062, "abbe_number": 52, "onset_of_direct_absorption_at_1_per_μm_eV": 5.68, "onset_above_band_gap_eV": 0.07, "onset_of_direct_absorption_at_10_per_μm_eV": 5.72, "direct_absorption_at_589_nm_per_μm": 0, "efficiency_of_an_ideal_solar_cell_0.5_μm_thick_by_direct_absorption_percent": 0.0}, "structure": {"cell": {"a": 4.962, "b": 10.735, "c": 11.194, "alpha": 89.83, "beta": 78.53, "gamma": 82.31}, "sites": [["Cu", "2i", 0.1464, 0.1237, 0.4107], ["H", "2i", 0.0602, 0.6758, 0.0537], ["H", "2i", 0.0262, 0.4935, 0.1958], ["H", "2i", 0.1235, 0.8826, 0.9691], ["H", "2i", 0.1467, 0.6775, 0.6236], ["H", "2i", 0.1737, 0.6664, 0.8959], ["H", "2i", 0.2062, 0.8702, 0.7176], ["H", "2i", 0.1922, 0.0029, 0.1441], ["H", "2i", 0.2164, 0.1226, 0.9512], ["H", "2i", 0.2543, 0.4484, 0.9785], ["H", "2i", 0.3011, 0.3999, 0.3507], ["H", "2i", 0.3847, 0.4982, 0.1604], ["H", "2i", 0.3935, 0.1262, 0.1385], ["H", "2i", 0.4442, 0.3115, 0.0181], ["H", "2i", 0.4648, 0.2816, 0.2431], ["C", "2i", -0.0021, 0.1606, 0.2607], ["C", "2i", 0.0054, 0.3004, 0.0321], ["C", "2i", 0.0336, 0.2714, 0.3159], ["C", "2i", 0.0674, 0.1571, 0.0341], ["C", "2i", 0.1814, 0.1052, 0.1451], ["C", "2i", 0.2275, 0.4346, 0.1694], ["C", "2i", 0.2459, 0.3729, 0.0444], ["C", "2i", 0.2715, 0.345, 0.2733], ["C", "2i", 0.4068, 0.7315, 0.3071], ["O", "2i", 0.2517, 0.9392, 0.4408], ["O", "2i", 0.3351, 0.0695, 0.7222], ["O", "2i", 0.324, 0.1947, 0.5373], ["S", "2i", 0.484, 0.1331, 0.6227], ["F", "2i", 0.2691, 0.6625, 0.391], ["F", "2i", 0.2455, 0.7713, 0.2291], ["F", "2i", 0.3669, 0.3404, 0.7532]], "relaxed_in": "r²SCAN+rVV10", "starting_structure": "a measured one from the Crystallography Open Database"}, "ground_state": {"method": "r²SCAN+rVV10", "program": "dft", "energy_above_hull_meV_per_atom": 240, "magnetic_order": "none"}, "notes_on_the_results": {"notes": ["Every transition is moved up by 1.48 eV, which makes the least direct gap 5.68 eV, as in HSE06. The band gap in HSE06 is 5.61 eV, and without phonons nothing is absorbed between the two.", "The transition across r²SCAN+rVV10's least direct gap, at a point near k = (0.14, 0.49, 0.37), is weak: its Kane energy 2|p|²/m is 0.08 eV, as a mean over polarisations. The first transition at that point whose mean Kane energy is 1 eV or more lies 1.62 eV higher. But absorption is strong just above that gap, so the transition across the least direct gap doesn't describe the edge.", "Some polarisation reaches 1 per μm at 5.68 eV, and at 6.20 eV all of them do, a spread of 0.52 eV. The first polarisation lies at 22° from b and the last at 32° from a, 71° apart. In between, the strongest absorption falls back to 0.03 per μm, at 5.98 eV.", "Up to 13 eV, the mean ε₂, smoothed, has peaks of 0.76 at 5.8 eV, 2.0 at 6.4 eV, 1.4 at 7.4 eV and 2.5 at 11.2 eV.", "The onsets share the error of HSE06's gap. In our tests on crystals other than halides to which it gave 4 to 6 eV, HSE06 missed 14 measured band gaps by 0.4 eV on average, nearly always too narrow, and 28 edges of absorption by as much, either way.", "The remaining notes are on the crystal's structure and ground state.", "Its volume ends 6% smaller than in the measured structure from which it began. The calculation leaves out thermal and zero-point expansion."]}, "run_times": {"this_property": ["HSE06 single point with band energies (62 atoms, 12 k-points, bands at 7 k-points): 44 s on 32 vCPUs (AMD EPYC).", "r²SCAN+rVV10 single point with independent-particle optics, 2 runs (62 atoms, 40 k-points): 46 s (1 k-point for the optics, 92 empty bands) and 13 min (144 empty bands) on 16 vCPUs (AMD EPYC).", "Together these used 4.1 vCPU-hours."]}}